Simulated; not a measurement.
{"formula": "YCu2In3", "space_group": "P6/mmm", "property": "orbital make-up of the electronic states", "method": {"name": "r²SCAN, with Löwdin's projections of the states", "program": "our DFT code", "known_error": "In our tests on 61 crystals, our DFT code and VASP agreed within 0.05 eV on a centre and 1 point on a share nine times in ten, but another choice of orbitals often changes a share by 10 to 60% of itself, and typically moves a centre by 0.1 eV, or by 0.3 for an early metal's d and 0.7 for a metal's p."}, "notes": ["Our DFT code projects the states on free atoms' orbitals, made orthogonal by Löwdin's method, and our own script averages over energy, so counts and shares are approximate.", "A shell's centre is the mean energy of the middle 80% of its filled states, over all its element's atoms, and its marks are the means around their 10% and 90% points. Its count includes its share of the bonds, so a formally empty shell has one too.", "Energies are from the Fermi level, and states are counted down to −12 eV, or −17 for Y 4d, In 5s and In 5p. A shell may have gaps between its marks, so its centre is a mean and needn't be a level. Weight in a distant band can pull a mark far out, and the centre too.", "Densities of states are of both spins, and are converged to about 5%, except beside narrow peaks and in dips. Those at the Fermi level are averaged over about 0.1 eV, so beside a steep edge they take in its tail.", "The rest of the states lies in shells that aren't named, such as most elements' outer s, or in no orbital, as between the atoms. Most metals' empty p shells aren't projected on, so their neighbours' counts and shares take in part of that weight.", "The d shell of Y is wide enough to take in part of the neighbours' states, so its weight in the filled states and at the Fermi level can be too high.", "These states are calculated without spin–orbit coupling, which would split In 5p."], "values": {"filled_shells": {"Y 4d": {"electrons_per_atom": 2.1, "centre_eV": -2.07, "lower_mark_eV": -6.0, "upper_mark_eV": -0.3}, "Cu 3d": {"electrons_per_atom": 9.7, "centre_eV": -3.66, "lower_mark_eV": -4.3, "upper_mark_eV": -2.9}, "In 5s": {"electrons_per_atom": 1.0, "centre_eV": -6.71, "lower_mark_eV": -9.7, "upper_mark_eV": -2.4}, "In 5p": {"electrons_per_atom": 2.5, "centre_eV": -3.7, "lower_mark_eV": -8.0, "upper_mark_eV": -1.0}}, "states_at_the_fermi_level_per_eV_per_atom": 0.33, "mean_states_per_eV_per_atom_in_ranges_from_the_fermi_level": {"−1.5 to 0 eV": 0.34, "−0.3 to 0 eV": 0.27, "0 to 0.3 eV": 0.33, "0 to 1.5 eV": 0.43}, "shares_at_the_fermi_level_percent": {"Y 4d": 46, "In 5p": 27, "In 5s": 11, "Cu 3d": 7, "the rest": 9}, "states_at_the_fermi_level_per_eV_per_atom_of_its_element": {"Y 4d": 0.9, "Cu 3d": 0.065, "In 5s": 0.07, "In 5p": 0.18}}, "structure": {"cell": {"a": 5.805, "c": 4.193}, "sites": [["Y", "1a", 0, 0, 0], ["Cu", "2c", "1/3", "2/3", 0], ["In", "3g", 0.5, 0, 0.5]], "relaxed_in": "r²SCAN", "starting_structure": "a calculated one from the Alexandria database"}, "ground_state": {"method": "r²SCAN", "program": "our DFT code", "energy_above_hull_meV_per_atom": 150, "magnetic_order": "none"}, "notes_on_the_results": {"notes": ["Within 1.5 eV of the Fermi level the density of states, per eV and atom and averaged over about 0.1 eV, is highest (0.73) at the upper end of that range. Within 1.5 eV of the Fermi level it is lowest (0.24) at −0.35 eV."]}, "run_times": {"this_property": ["Our DFT code, r²SCAN single point with density of states (6 atoms, 441 k-points, 2,704-point k-mesh for the density of states): 18 s on 4 vCPUs (AMD EPYC)."]}}